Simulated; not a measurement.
{"formula": "ZnS2O7", "space_group": "P-1", "property": "electric field gradients and quadrupole couplings", "method": {"name": "r²SCAN", "program": "dft", "known_error": "In our tests on 74 crystals, 83 quadrupole couplings of various elements lay typically 10% from the measured ones, and within 25% four times in five, though small ones can be far off."}, "notes": ["The gradients are for atoms at rest. Vzz is the tensor's principal value of largest size. A coupling is the size of eQVzz/h, for the isotope's tabulated quadrupole moment Q (Stone, IAEA, INDC(NDS)-0833, 2021). A site's number counts its element's sites in the structure's order.", "The remaining notes are on the crystal's structure and ground state.", "The gap in r²SCAN is typically 20 to 30% too narrow, by our tests."], "caution": "Some of these results are doubtful; see the notes after them.", "values": {"sites": {"Zn1": {"Vzz_1e21_V_per_m2": 1.47, "asymmetry": 0.61, "Vzz_axis": "towards a neighbouring O", "isotope": "67Zn", "quadrupole_coupling_size_MHz": 4.34, "highest_NQR_line_MHz": 1.22}, "Zn2": {"Vzz_1e21_V_per_m2": -1.28, "asymmetry": 0.93, "Vzz_axis": "at 43° to its shortest bond (to O)", "isotope": "67Zn", "quadrupole_coupling_size_MHz": 3.76, "highest_NQR_line_MHz": 1.01}, "S1": {"Vzz_1e21_V_per_m2": 7.36, "asymmetry": 0.1, "isotope": "33S", "quadrupole_coupling_size_MHz": 12.4, "highest_NQR_line_MHz": 6.19}, "S2": {"Vzz_1e21_V_per_m2": 7.31, "asymmetry": 0.09, "isotope": "33S", "quadrupole_coupling_size_MHz": 12.3, "highest_NQR_line_MHz": 6.15}, "O1": {"Vzz_1e21_V_per_m2": 14.2, "asymmetry": 0.26, "isotope": "17O", "quadrupole_coupling_size_MHz": 8.78, "highest_NQR_line_MHz": 2.6}, "O2": {"Vzz_1e21_V_per_m2": 13.8, "asymmetry": 0.05, "isotope": "17O", "quadrupole_coupling_size_MHz": 8.53, "highest_NQR_line_MHz": 2.56}, "O3": {"Vzz_1e21_V_per_m2": 13.7, "asymmetry": 0.33, "isotope": "17O", "quadrupole_coupling_size_MHz": 8.46, "highest_NQR_line_MHz": 2.49}, "O4": {"Vzz_1e21_V_per_m2": 13.9, "asymmetry": 0.13, "isotope": "17O", "quadrupole_coupling_size_MHz": 8.63, "highest_NQR_line_MHz": 2.58}, "O5": {"Vzz_1e21_V_per_m2": 17.2, "asymmetry": 0.79, "isotope": "17O", "quadrupole_coupling_size_MHz": 10.6, "highest_NQR_line_MHz": 2.91}, "O6": {"Vzz_1e21_V_per_m2": 13.9, "asymmetry": 0.27, "isotope": "17O", "quadrupole_coupling_size_MHz": 8.63, "highest_NQR_line_MHz": 2.55}, "O7": {"Vzz_1e21_V_per_m2": 13.7, "asymmetry": 0.32, "isotope": "17O", "quadrupole_coupling_size_MHz": 8.5, "highest_NQR_line_MHz": 2.5}}}, "structure": {"cell": {"a": 4.872, "b": 7.019, "c": 8.162, "alpha": 93.37, "beta": 94.23, "gamma": 107.41}, "sites": [["Zn", "1a", 0, 0, 0], ["Zn", "1h", 0.5, 0.5, 0.5], ["S", "2i", 0.0259, 0.6528, 0.2732], ["S", "2i", 0.3626, 0.7445, 0.8147], ["O", "2i", 0.0977, 0.8241, 0.1778], ["O", "2i", 0.1425, 0.8444, 0.8191], ["O", "2i", 0.1228, 0.3228, 0.5833], ["O", "2i", 0.2654, 0.5736, 0.3048], ["O", "2i", 0.2092, 0.5135, 0.8567], ["O", "2i", 0.4131, 0.1934, 0.0498], ["O", "2i", 0.4609, 0.7342, 0.6521]], "relaxed_in": "r²SCAN", "starting_structure": "a guess, made by putting other elements into another crystal's structure, and relaxing or resizing it with learned potentials"}, "ground_state": {"method": "r²SCAN", "program": "dft", "energy_above_hull_meV_per_atom": 0, "magnetic_order": "none"}, "notes_on_the_results": {"notes": ["Where the asymmetry is near 1, Vzz's sign and axis say little."]}, "run_times": {"this_property": ["r²SCAN single point with electric field gradients (20 atoms, 160 k-points): 10 s on 16 vCPUs (AMD EPYC)."]}}